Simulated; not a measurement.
{"formula": "CdSe", "space_group": "P6_3mc", "property": "point defect", "of": {"defect": "Se vacancy", "site": ["Se", "2b", "1/3", "2/3", 0.4379]}, "method": {"name": "DD-RSH-CAM supercell at one k-point, with the atoms held where r²SCAN+rVV10 left them after a search in PBEsol, and corrected for its size", "program": "VASP 6.6.1, with our DFT code for the band gap and the permittivities, and pydefect 0.10.1 for the correction", "known_error": "Seven anion vacancies' levels were 0.2 eV from measured ones on average."}, "notes": ["The remaining notes are on the crystal's structure and ground state.", "A crystal with this formula and space group has been made, but this one began from another, predicted structure, and needn't have the same arrangement of atoms."], "caution": "Some of these results are doubtful; see the notes after them.", "structure": {"cell": {"a": 4.316, "c": 14.081}, "sites": [["Cd", "2a", 0, 0, 0], ["Cd", "2b", "1/3", "2/3", 0.2501], ["Se", "2a", 0, 0, 0.1877], ["Se", "2b", "1/3", "2/3", 0.4379]], "relaxed_in": "r²SCAN+rVV10", "starting_structure": "a calculated one from the Open Quantum Materials Database"}, "values": {"host_band_gap_eV": 2.06, "stable_charges": [2, 0], "further_charges_may_be_stable": true, "transition_levels": [{"charges": "+2/0", "above_valence_band_eV": 1.46, "below_conduction_band_eV": 0.6}]}, "ground_state": {"method": "r²SCAN+rVV10", "program": "our DFT code", "energy_above_hull_meV_per_atom": 0, "magnetic_order": "none"}, "notes_on_the_results": {"notes": ["Charges from +2 to 0 were calculated, in a supercell of 56 atoms whose images lie 11.4 Å apart. There, at one mean-value k-point, away from Γ, VASP relaxed eight defect structures with PBEsol, and then, with r²SCAN+rVV10, the best at each charge that the defect held. A relaxation stops, often at its first step in the second functional, once it is predicted to gain under 4 meV more in the first or 8 meV in the second, and that gain is counted. One that runs out of steps may have up to 50 meV left. The size correction (after Kumagai and Oba) uses a static permittivity of 9.7 to 9.9 by axis. Of two sites it is on the one that is lowest at a charge of +2, by 0.01 eV in PBEsol. Its other charges were started only there, and on another site its levels may differ.", "VASP then ran DD-RSH-CAM on two of the defect's structures and on the perfect cell, with the atoms held. Those are the states that were stable in r²SCAN or might become so, and the hybrid hasn't tested any other charge. The valence-band top is the perfect cell's highest level, moved by r²SCAN's step from its k-point to the true top, and the gap of 2.1 eV is DD-RSH-CAM's by our DFT code. DD-RSH-CAM's share of exact exchange falls from 100% at short range to 16% at long range, which is the inverse of the crystal's electronic permittivity, and is half way between at 0.4 Å.", "As the Fermi level rises through the gap, the defect's charge goes from +2 to 0. (+2/0) lies 1.46 eV above the valence-band top and 0.60 eV below the conduction-band bottom. It takes more than one electron at once (negative U), and there the charge +1 lies 0.54 eV higher by a hydrogen-like estimate. No negative state was found to be stable in the gap.", "Counting from the valence-band top, the study from r²SCAN+rVV10's energies, in HSE06's gap of 1.6 eV, has (+2/0) at 0.85 eV. That puts (+2/0) 0.71 eV below HSE06's conduction-band bottom.", "At a charge of +2, its 4 nearest Cd (at first 2.64 Å away) move about 0.65 Å outwards. At a charge of 0, its 4 nearest Cd (at first 2.64 Å away) move by up to 0.6 Å outwards and 0.7 Å inwards.", "No run was made at a negative charge, since the search stops where PBEsol shows no level of the defect's own for more electrons, so such a state isn't ruled out.", "The remaining notes are on the crystal's structure and ground state.", "At its size, the gap in r²SCAN+rVV10 is typically 20 to 40% too narrow, by our tests, and can be under half the real one."]}, "run_times": {"this_property": ["Our DFT code, r²SCAN DFPT permittivity and Born charges with their ground state (8 atoms, 147 k-points, 400-point k-mesh for the density and further k-points of its own for the field's response): 69 s on 16 vCPUs (AMD EPYC).", "Our DFT code, RPA@r²SCAN dielectric matrix at one q-point with its ground state (8 atoms, 4 k-points, 948 empty bands, 150 eV screening cutoff): 21 s on 16 vCPUs (AMD EPYC).", "Our DFT code, DD-RSH-CAM single point (8 atoms, 98 k-points): 50 s on 16 vCPUs (AMD EPYC).", "Our DFT code, r²SCAN single point, 2 runs (8 atoms): 8 s (54 k-points) and 14 s (243 k-points) on 4 vCPUs (AMD EPYC).", "Our DFT code, r²SCAN single point with band energies, 3 runs (8 atoms): from 9 s (54 k-points, bands at 3 k-points) to 13 s (54 k-points, bands at 46 k-points) on 4 vCPUs (AMD EPYC), summing to 34 s.", "Our DFT code, HSE06 single point (8 atoms, 98 k-points): 45 s on 16 vCPUs (AMD EPYC).", "Our DFT code, r²SCAN DFPT Γ-point phonons, permittivity and Born charges with their ground state (8 atoms, 147 k-points, 400-point k-mesh for the density and further k-points of its own for the field's response): 86 s on 16 vCPUs (AMD EPYC).", "pydefect, finite-size charge corrections, 7 runs: 2 to 3 s each on 4 vCPUs, summing to 16 s.", "Its runs, timed or not, include those on the perfect crystal, and the semilocal search for the defect's structures."]}}